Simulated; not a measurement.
{"series": "Ions by the loss of NCO from Se(NCO)X, in the gas", "what_changes": "the ligand X", "about": "These values are gathered from the members' own records, and the series may have further members that aren't given here. A pair of members is compared in the methods that have both. The methods disagree on it if two put it in opposite orders, each by more than any stated margin, and it's otherwise too close to tell if one is within that margin. Signs are counted likewise. A percentage is null where the mean size is within the margin. Agreement between methods doesn't show that they're right.", "quantities": [{"quantity": "the threshold at 0 K of dissociative attachment, with the electron on what is lost, in eV", "methods_and_checks": ["A threshold is the least energy that an electron has to bring for the parts at rest, with no barrier or resonance calculated, and a negative one means that the step gives out energy. Single points in PySCF, in a triple-zeta basis with diffuse functions (quadruple zeta for CCSD(T)), on ωB97X-D3(BJ) structures, with a shared spin–orbit shift and, unless the value is vertical, zero-point energy. A member may never have been made. Each ion has the lowest form that any start reached. Other isomers weren't searched for, and may lie lower. Thresholds of attachment aren't checked against measurements."], "members": [{"member": "e⁻ + SeH(NCO) → SeH + NCO⁻ (X = H)", "ωB97M-V": -1.05, "PBE0-D3(BJ)": -0.89, "r²SCAN-D4": -0.94, "B2GP-PLYP-D3(BJ)": -1.05, "CCSD(T)": -1.1}, {"member": "e⁻ + SeMe(NCO) → SeMe + NCO⁻ (X = Me)", "ωB97M-V": -0.93, "PBE0-D3(BJ)": -0.78, "r²SCAN-D4": -0.83, "B2GP-PLYP-D3(BJ)": -0.92, "CCSD(T)": -0.96}, {"member": "e⁻ + SeCl(NCO) → SeCl + NCO⁻ (X = Cl)", "ωB97M-V": -1.05, "PBE0-D3(BJ)": -0.91, "r²SCAN-D4": -0.95, "B2GP-PLYP-D3(BJ)": -1.05, "CCSD(T)": -1.09}, {"member": "e⁻ + Se(NCO)2 → Se(NCO) + NCO⁻ (X = NCO, isocyanato)", "ωB97M-V": -1.04, "PBE0-D3(BJ)": -0.93, "r²SCAN-D4": -0.97, "B2GP-PLYP-D3(BJ)": -1.05, "CCSD(T)": -1.07}], "agreement": {"margin": 0.05, "all methods": {"on_each_member's_sign": {"agree": 4, "disagree": 0}, "on_each_pair's_order": {"agree": 3, "disagree": 0, "too_close_to_tell": 3}}, "PBE0-D3(BJ) against ωB97M-V": {"on_each_member's_sign": {"agree": 4, "disagree": 0}, "on_each_pair's_order": {"agree": 3, "disagree": 0, "too_close_to_tell": 3}, "mean_difference": 0.14, "mean_absolute_difference_as_percent_of_the_mean_size": 13.8, "mean_absolute_difference_in_changes_between_members_as_percent_of_their_mean_size": 43.2}, "r²SCAN-D4 against ωB97M-V": {"on_each_member's_sign": {"agree": 4, "disagree": 0}, "on_each_pair's_order": {"agree": 3, "disagree": 0, "too_close_to_tell": 3}, "mean_difference": 0.095, "mean_absolute_difference_as_percent_of_the_mean_size": 9.3, "mean_absolute_difference_in_changes_between_members_as_percent_of_their_mean_size": 32.4}, "B2GP-PLYP-D3(BJ) against ωB97M-V": {"on_each_member's_sign": {"agree": 4, "disagree": 0}, "on_each_pair's_order": {"agree": 3, "disagree": 0, "too_close_to_tell": 3}, "mean_difference": 0.0, "mean_absolute_difference_as_percent_of_the_mean_size": 0.5, "mean_absolute_difference_in_changes_between_members_as_percent_of_their_mean_size": 16.2}, "CCSD(T) against ωB97M-V": {"on_each_member's_sign": {"agree": 4, "disagree": 0}, "on_each_pair's_order": {"agree": 3, "disagree": 0, "too_close_to_tell": 3}, "mean_difference": -0.0375, "mean_absolute_difference_as_percent_of_the_mean_size": 3.7, "mean_absolute_difference_in_changes_between_members_as_percent_of_their_mean_size": 18.9}}}, {"quantity": "the threshold at 0 K of dissociative ionisation, in eV", "methods_and_checks": ["A threshold is the least energy that an electron has to bring for the parts at rest, with no barrier or resonance calculated, and a negative one means that the step gives out energy. Single points in PySCF, in a triple-zeta basis with diffuse functions (quadruple zeta for CCSD(T)), on ωB97X-D3(BJ) structures, with a shared spin–orbit shift and, unless the value is vertical, zero-point energy. A member may never have been made. Each ion has the lowest form that any start reached. Other isomers weren't searched for, and may lie lower. The check that follows covers only the members that are marked as within it. On 16 measured thresholds of dissociative ionisation (of halomethanes, three hydrides and three carbonyls), ωB97M-V is off by a mean of 0.25 eV (2.1%), which passes the limit of 3% that was set beforehand, as do its trends."], "members": [{"member": "e⁻ + SeH(NCO) → SeH⁺ + NCO + 2 e⁻ (X = H)", "ωB97M-V": 12.21, "PBE0-D3(BJ)": 12.3, "r²SCAN-D4": 12.22, "B2GP-PLYP-D3(BJ)": 12.26, "CCSD(T)": 12.23}, {"member": "e⁻ + SeMe(NCO) → SeMe⁺ + NCO + 2 e⁻ (X = Me)", "ωB97M-V": 11.4, "PBE0-D3(BJ)": 11.44, "r²SCAN-D4": 11.33, "B2GP-PLYP-D3(BJ)": 11.49, "CCSD(T)": 11.48}, {"member": "e⁻ + SeCl(NCO) → SeCl⁺ + NCO + 2 e⁻ (X = Cl)", "ωB97M-V": 11.76, "PBE0-D3(BJ)": 11.78, "r²SCAN-D4": 11.64, "B2GP-PLYP-D3(BJ)": 11.82, "CCSD(T)": 11.83}, {"member": "e⁻ + Se(NCO)2 → Se(NCO)⁺ + NCO + 2 e⁻ (X = NCO, isocyanato)", "ωB97M-V": 11.49, "PBE0-D3(BJ)": 11.46, "r²SCAN-D4": 11.33, "B2GP-PLYP-D3(BJ)": 11.55, "CCSD(T)": 11.59}], "agreement": {"margin": 0.05, "all methods": {"on_each_member's_sign": {"agree": 4, "disagree": 0}, "on_each_pair's_order": {"agree": 5, "disagree": 0, "too_close_to_tell": 1}}, "PBE0-D3(BJ) against ωB97M-V": {"on_each_member's_sign": {"agree": 4, "disagree": 0}, "on_each_pair's_order": {"agree": 5, "disagree": 0, "too_close_to_tell": 1}, "mean_difference": 0.03, "mean_absolute_difference_as_percent_of_the_mean_size": 0.4, "mean_absolute_difference_in_changes_between_members_as_percent_of_their_mean_size": 14.1}, "r²SCAN-D4 against ωB97M-V": {"on_each_member's_sign": {"agree": 4, "disagree": 0}, "on_each_pair's_order": {"agree": 5, "disagree": 0, "too_close_to_tell": 1}, "mean_difference": -0.085, "mean_absolute_difference_as_percent_of_the_mean_size": 0.8, "mean_absolute_difference_in_changes_between_members_as_percent_of_their_mean_size": 20.7}, "B2GP-PLYP-D3(BJ) against ωB97M-V": {"on_each_member's_sign": {"agree": 4, "disagree": 0}, "on_each_pair's_order": {"agree": 6, "disagree": 0}, "mean_difference": 0.065, "mean_absolute_difference_as_percent_of_the_mean_size": 0.6, "mean_absolute_difference_in_changes_between_members_as_percent_of_their_mean_size": 4.4}, "CCSD(T) against ωB97M-V": {"on_each_member's_sign": {"agree": 4, "disagree": 0}, "on_each_pair's_order": {"agree": 6, "disagree": 0}, "mean_difference": 0.0675, "mean_absolute_difference_as_percent_of_the_mean_size": 0.6, "mean_absolute_difference_in_changes_between_members_as_percent_of_their_mean_size": 9.3}}}, {"quantity": "the threshold at 0 K of dissociative attachment, with the electron on what remains, in eV", "methods_and_checks": ["A threshold is the least energy that an electron has to bring for the parts at rest, with no barrier or resonance calculated, and a negative one means that the step gives out energy. Single points in PySCF, in a triple-zeta basis with diffuse functions (quadruple zeta for CCSD(T)), on ωB97X-D3(BJ) structures, with a shared spin–orbit shift and, unless the value is vertical, zero-point energy. A member may never have been made. Each ion has the lowest form that any start reached. Other isomers weren't searched for, and may lie lower. Thresholds of attachment aren't checked against measurements."], "members": [{"member": "e⁻ + SeH(NCO) → SeH⁻ + NCO (X = H)", "ωB97M-V": 0.36, "PBE0-D3(BJ)": 0.43, "r²SCAN-D4": 0.29, "B2GP-PLYP-D3(BJ)": 0.48, "CCSD(T)": 0.35}, {"member": "e⁻ + SeMe(NCO) → SeMe⁻ + NCO (X = Me)", "ωB97M-V": 0.9, "PBE0-D3(BJ)": 0.99, "r²SCAN-D4": 0.87, "B2GP-PLYP-D3(BJ)": 1.03, "CCSD(T)": 0.9}, {"member": "e⁻ + SeCl(NCO) → SeCl⁻ + NCO (X = Cl)", "ωB97M-V": 0.04, "PBE0-D3(BJ)": 0.16, "r²SCAN-D4": 0.07, "B2GP-PLYP-D3(BJ)": 0.17, "CCSD(T)": 0.06}, {"member": "e⁻ + Se(NCO)2 → Se(NCO)⁻ + NCO (X = NCO, isocyanato)", "ωB97M-V": -0.11, "PBE0-D3(BJ)": -0.03, "r²SCAN-D4": -0.07, "B2GP-PLYP-D3(BJ)": -0.01, "CCSD(T)": -0.12}], "agreement": {"margin": 0.05, "all methods": {"on_each_member's_sign": {"agree": 2, "disagree": 0, "too_close_to_tell": 2}, "on_each_pair's_order": {"agree": 6, "disagree": 0}}, "PBE0-D3(BJ) against ωB97M-V": {"on_each_member's_sign": {"agree": 2, "disagree": 0, "too_close_to_tell": 2}, "on_each_pair's_order": {"agree": 6, "disagree": 0}, "mean_difference": 0.09, "mean_absolute_difference_as_percent_of_the_mean_size": 25.5, "mean_absolute_difference_in_changes_between_members_as_percent_of_their_mean_size": 4.8}, "r²SCAN-D4 against ωB97M-V": {"on_each_member's_sign": {"agree": 3, "disagree": 0, "too_close_to_tell": 1}, "on_each_pair's_order": {"agree": 6, "disagree": 0}, "mean_difference": -0.0075, "mean_absolute_difference_as_percent_of_the_mean_size": 12.1, "mean_absolute_difference_in_changes_between_members_as_percent_of_their_mean_size": 11.6}, "B2GP-PLYP-D3(BJ) against ωB97M-V": {"on_each_member's_sign": {"agree": 2, "disagree": 0, "too_close_to_tell": 2}, "on_each_pair's_order": {"agree": 6, "disagree": 0}, "mean_difference": 0.12, "mean_absolute_difference_as_percent_of_the_mean_size": 34.0, "mean_absolute_difference_in_changes_between_members_as_percent_of_their_mean_size": 3.0}, "CCSD(T) against ωB97M-V": {"on_each_member's_sign": {"agree": 3, "disagree": 0, "too_close_to_tell": 1}, "on_each_pair's_order": {"agree": 6, "disagree": 0}, "mean_difference": 0.0, "mean_absolute_difference_as_percent_of_the_mean_size": 2.8, "mean_absolute_difference_in_changes_between_members_as_percent_of_their_mean_size": 3.0}}}]}